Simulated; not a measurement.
{"reaction": "Mo(OiPr)6 → Mo(OiPr)5 + OiPr", "what": "Loss of OiPr from hexaisopropoxomolybdenum as a radical, in the gas", "ligands": {"OiPr": "isopropoxo"}, "about": "Each species is calculated as one uncharged molecule in vacuum, in its lowest form found, whatever its form in a real solid, liquid or vapour. Molecules are chosen to fill series, and some have never been made.", "series": ["Loss of X from MoX6 as a radical, in the gas", "Loss of OiPr from Mo(OiPr)Z5 as a radical, in the gas", "Loss of OiPr from Mo(OiPr)ₙ as a radical, in the gas"], "method": {"program": "The DFT code, in Gaussian basis sets, with all electrons and scalar relativity (X2C).", "structures": "Shapes, conformers and spins were searched with the learned potential OrbMol-v2. The lowest few of each spin were then relaxed in PBE0-D3(BJ), which also gave the harmonic vibrations. That used x2c-TZVPPall on C and H, and the energies' basis on other atoms.", "energies": "Single points on those structures, each with a search for lower electronic states, in x2c-TZVPPall (quadruple zeta from K on) with added diffuse functions, and with no counterpoise correction. Open shells are unrestricted, and so is a singlet where that lowers it. Each species has the spin that is lowest in ωB97M-V, which is the main method. ωB97M(2) is a double hybrid. Its second-order term can fail badly for a partly filled d shell, above all in the first row.", "thermal_terms": "An ideal gas at 1 bar, of rigid rotors with PBE0-D3(BJ)'s unscaled harmonic vibrations. The entropy of modes under about 100 cm⁻¹ is damped by Grimme's formula. Only one conformer counts, so entropies and free energies of floppy molecules are rough. All the methods share these terms, and the spin–orbit shift.", "charges_and_bond_orders": "Intrinsic charges and spin populations come from the DFT code's own form of intrinsic atomic orbitals, and bond orders are Wiberg–Mayer indices in similar orbitals.", "spin_orbit_coupling": "Its shift is that of self-consistent two-component PBE0, in a triple-zeta basis with spin–orbit core potentials on heavy atoms. A light degenerate radical has its first-order lowering instead, and a free F, Cl or Br atom has its hydride's shift plus that lowering (an atom's from the DFT code's built-in PBE atom)."}, "check_against_measurements": "This reaction counts as unchecked, as the check had too few cases like it. On 30 measured transition metals' bond enthalpies (nearly all to F, Cl or methyl, and none of them to Zr or Hf), ωB97M-V is off by a mean of 18 kJ/mol (4.8%), and passes the marks that were set beforehand.", "check_of_the_search": "Of 139 random reactions that were searched again, with 2.5 times the effort and other random starts, 0 of 263 species and 2 of 32 saddles came out over 4 kJ/mol lower. The largest fall in a barrier was 41 kJ/mol (13%). The reaction enthalpies moved by a mean of 0.1 kJ/mol (0.04%). That leaves out 1 whose repeat hadn't ended.", "products_less_reactants": {"enthalpy_at_298_K_kJ_per_mol": {"ωB97M-V": 203.6, "PBE0-D3(BJ)": 202.5, "r²SCAN-D4": 242.1, "ωB97M(2)": 235.8}, "agreement": "The 4 values agree on its sign. They span 40 kJ/mol, or 19% of ωB97M-V's.", "its_parts_kJ_per_mol": {"ωB97M-V electronic energy": 213.5, "spin–orbit shift": -0.3, "PBE0-D3(BJ) zero-point energy": -11.0, "heating to 298 K": 1.4}, "PBE0-D3(BJ)_entropy_at_298_K_J_per_mol_K": 218, "ωB97M-V_Gibbs_energy_at_1_bar_kJ_per_mol": {"298 K": 139, "500 K": 93, "700 K": 49}, "D3(BJ)_dispersion's_part_of_PBE0's_value_kJ_per_mol": 28.8}, "the_broken_bond_in_PBE0-D3(BJ)": {"ligand": "OiPr", "distances_Å": {"Mo–O": 1.913}, "bond_order": 0.8, "relaxed_force_constant_N_per_m": 261, "ligand's_intrinsic_charge_e": -0.36, "ligand's_Bader_charge_e": -0.52, "electronic_energy_to_part_the_unrelaxed_fragments_kJ_per_mol": 342, "their_relaxation_afterwards_kJ_per_mol": {"the rest": -125, "the ligand": -5}}, "ceilings_on_the_rate": {"method": "A rough ceiling, as no path was searched: the equilibrium constant, times the rate at which the two products would rejoin if every collision of hard spheres 5 Å across did so, and at most kT/h. A barrier to rejoining, a change of spin or the need to line up makes the real rate lower, perhaps by powers of ten. It's the forward rate alone, in the high-pressure limit, so a small molecule at a reactor's pressure can be far slower, and a surface far faster. The rates aren't checked against measurements, and an error of 10 kJ/mol changes one 8-fold at 300 °C. The methods share their entropies, whose error can be tenfold too, and isn't in the spread.", "200 °C": {"log10_of_the_rate_per_s": {"ωB97M-V": -1.3, "PBE0-D3(BJ)": -1.1, "r²SCAN-D4": -5.5, "ωB97M(2)": -4.8}, "spread_across_methods_in_powers_of_ten": 4.4, "in_ωB97M-V": {"set_by": "the products' parting", "ΔH_kJ_per_mol": 202, "log10_of_the_prefactor_of_exp(−ΔH/RT)_per_s": 21.0}}, "300 °C": {"log10_of_the_rate_per_s": {"ωB97M-V": 2.7, "PBE0-D3(BJ)": 2.8, "r²SCAN-D4": -0.9, "ωB97M(2)": -0.3}, "spread_across_methods_in_powers_of_ten": 3.6, "in_ωB97M-V": {"set_by": "the products' parting", "ΔH_kJ_per_mol": 201, "log10_of_the_prefactor_of_exp(−ΔH/RT)_per_s": 20.9}}, "400 °C": {"log10_of_the_rate_per_s": {"ωB97M-V": 5.4, "PBE0-D3(BJ)": 5.5, "r²SCAN-D4": 2.4, "ωB97M(2)": 2.9}, "spread_across_methods_in_powers_of_ten": 3.1, "in_ωB97M-V": {"set_by": "the products' parting", "ΔH_kJ_per_mol": 199, "log10_of_the_prefactor_of_exp(−ΔH/RT)_per_s": 20.8}}}, "species": [{"species": "Mo(OiPr)6", "name": "hexaisopropoxomolybdenum", "formula": "C18H42MoO6", "spin": "singlet", "starts_relaxed": {"by the learned potential": 60, "by DFT, until clearly higher": 2}, "in_PBE0-D3(BJ)": {"bonds_to_the_centre": [{"ligand": "OiPr", "count": 1, "distances_Å": {"Mo–O": 1.913}, "bond_order": 0.8, "relaxed_force_constant_N_per_m": 261, "ligand's_intrinsic_charge_e": -0.36}, {"ligand": "OiPr", "count": 2, "distances_Å": {"Mo–O": 1.903}, "bond_order": 0.81, "relaxed_force_constant_N_per_m": 277, "ligand's_intrinsic_charge_e": -0.34}, {"ligand": "OiPr", "count": 1, "distances_Å": {"Mo–O": 1.868}, "bond_order": 0.91, "relaxed_force_constant_N_per_m": 332, "ligand's_intrinsic_charge_e": -0.27}, {"ligand": "OiPr", "count": 2, "distances_Å": {"Mo–O": 1.885}, "bond_order": 0.87, "relaxed_force_constant_N_per_m": 291, "ligand's_intrinsic_charge_e": -0.31}], "angles_degrees": {"O–Mo–O": [83, 84, 87, 89, 92, 93, 96, 97, 168, 169, 174]}, "centre's_charge_e": {"intrinsic": 1.9, "Bader": 2.94}, "dipole_moment_D": 0.74, "highest_filled_level_eV": -7.25, "orbital_gap_eV": 4.97, "zero_point_energy_kJ_per_mol": 1549.1, "entropy_at_298_K_J_per_mol_K": 875, "strongest_harmonic_infrared_bands_[cm⁻¹,km/mol]": [[608, 534], [1011, 476], [1149, 346], [1158, 392], [1191, 414]], "atoms_Å": "Mo 0.000 0.000 0.000; C -0.381 -3.506 -2.335; C -0.314 -1.993 -2.286; C 0.545 -1.430 -3.403; O 0.209 -1.587 -1.047; H -1.027 -3.894 -1.547; H -0.778 -3.841 -3.296; H 0.616 -3.932 -2.206; H -1.327 -1.581 -2.381; H 0.136 -1.702 -4.378; H 0.597 -0.343 -3.336; H 1.561 -1.827 -3.332; C 2.783 2.431 0.010; C 2.475 1.447 -1.103; C 2.811 2.003 -2.472; O 1.114 1.108 -1.073; H 2.531 2.001 0.979; H 2.199 3.344 -0.125; H 3.844 2.693 0.004; H 3.060 0.534 -0.939; H 3.873 2.247 -2.540; H 2.573 1.277 -3.251; H 2.235 2.913 -2.661; C -1.870 -2.781 2.465; C -1.804 -2.256 1.045; C -3.169 -2.196 0.385; O -1.239 -0.976 1.055; H -2.517 -2.145 3.074; H -0.876 -2.790 2.914; H -2.268 -3.797 2.482; H -1.151 -2.906 0.449; H -3.611 -3.192 0.329; H -3.837 -1.550 0.958; H -3.087 -1.790 -0.624; C -1.677 2.785 2.529; C -0.886 1.492 2.527; C 0.172 1.446 3.613; O -0.264 1.334 1.282; H -2.416 2.781 1.727; H -2.197 2.910 3.480; H -1.012 3.639 2.383; H -1.569 0.641 2.653; H -0.292 1.512 4.599; H 0.869 2.279 3.501; H 0.734 0.514 3.551; C 2.039 -2.908 1.331; C 2.519 -1.614 0.699; C 3.830 -1.146 1.301; O 1.544 -0.622 0.884; H 1.110 -3.232 0.865; H 1.868 -2.763 2.400; H 2.787 -3.694 1.204; H 2.640 -1.778 -0.379; H 3.714 -0.984 2.374; H 4.159 -0.210 0.849; H 4.609 -1.896 1.147; C -1.855 2.854 -1.572; C -1.454 1.537 -2.208; C -2.452 1.067 -3.247; O -1.331 0.565 -1.200; H -1.917 3.638 -2.329; H -2.831 2.761 -1.089; H -1.122 3.148 -0.821; H -0.467 1.659 -2.669; H -2.127 0.133 -3.706; H -3.430 0.906 -2.789; H -2.559 1.815 -4.035"}}, {"species": "Mo(OiPr)5", "name": "pentaisopropoxomolybdenum", "formula": "C15H35MoO5", "spin": "doublet", "⟨S²⟩_in_ωB97M-V": 0.754, "starts_relaxed": {"by the learned potential": 56, "by DFT, until clearly higher": 2}, "in_PBE0-D3(BJ)": {"bonds_to_the_centre": [{"ligand": "OiPr", "count": 1, "distances_Å": {"Mo–O": 1.842}, "bond_order": 0.96, "relaxed_force_constant_N_per_m": 387, "ligand's_intrinsic_charge_e": -0.29}, {"ligand": "OiPr", "count": 1, "distances_Å": {"Mo–O": 1.915}, "bond_order": 0.82, "relaxed_force_constant_N_per_m": 320, "ligand's_intrinsic_charge_e": -0.38}, {"ligand": "OiPr", "count": 2, "distances_Å": {"Mo–O": 1.88}, "bond_order": 0.9, "relaxed_force_constant_N_per_m": 355, "ligand's_intrinsic_charge_e": -0.34}, {"ligand": "OiPr", "count": 1, "distances_Å": {"Mo–O": 1.928}, "bond_order": 0.79, "relaxed_force_constant_N_per_m": 299, "ligand's_intrinsic_charge_e": -0.4}], "angles_degrees": {"O–Mo–O": [86, 87, 88, 94, 97, 119, 120, 122, 169]}, "centre's_charge_e": {"intrinsic": 1.74, "Bader": 2.59}, "centre's_intrinsic_spin_population": 0.9, "dipole_moment_D": 1.25, "highest_filled_level_eV": -5.41, "orbital_gap_eV": 3.48, "zero_point_energy_kJ_per_mol": 1290.1, "entropy_at_298_K_J_per_mol_K": 793, "strongest_harmonic_infrared_bands_[cm⁻¹,km/mol]": [[632, 267], [652, 274], [999, 726], [1136, 303], [3130, 324]], "atoms_Å": "Mo 0.000 0.000 0.000; C -2.497 -2.010 -1.918; C -1.162 -2.410 -1.326; C -1.118 -3.857 -0.890; O -0.897 -1.598 -0.187; H -2.711 -2.605 -2.808; H -3.298 -2.168 -1.194; H -2.490 -0.956 -2.204; H -0.368 -2.215 -2.055; H -1.887 -4.052 -0.140; H -1.292 -4.514 -1.745; H -0.145 -4.098 -0.462; C -3.327 0.425 1.678; C -2.129 1.357 1.673; C -2.050 2.194 2.934; O -0.949 0.602 1.551; H -3.267 -0.265 2.523; H -3.360 -0.164 0.760; H -4.257 0.992 1.758; H -2.203 2.022 0.803; H -1.963 1.549 3.812; H -1.179 2.849 2.902; H -2.943 2.814 3.048; C 1.562 -0.975 3.190; C 1.772 0.300 2.400; C 3.167 0.865 2.564; O 1.581 0.033 1.017; H 1.720 -0.797 4.256; H 2.262 -1.745 2.860; H 0.544 -1.341 3.052; H 1.032 1.039 2.717; H 3.357 1.115 3.610; H 3.287 1.769 1.966; H 3.914 0.136 2.242; C 0.874 3.102 -1.846; C -0.259 2.130 -2.097; C -1.483 2.801 -2.683; O -0.645 1.536 -0.865; H 1.732 2.581 -1.418; H 1.189 3.576 -2.777; H 0.558 3.881 -1.149; H 0.091 1.341 -2.769; H -2.285 2.075 -2.832; H -1.848 3.583 -2.014; H -1.245 3.253 -3.648; C 2.563 -2.229 -1.403; C 2.474 -0.729 -1.619; C 3.033 -0.311 -2.965; O 1.138 -0.294 -1.528; H 2.149 -2.498 -0.430; H 3.602 -2.562 -1.436; H 2.009 -2.762 -2.180; H 3.042 -0.237 -0.819; H 2.955 0.769 -3.092; H 4.084 -0.595 -3.055; H 2.475 -0.792 -3.773"}}, {"species": "OiPr", "name": "isopropoxyl radical", "formula": "C3H7O", "smiles": "CC(C)[O]", "spin": "doublet", "⟨S²⟩_in_ωB97M-V": 0.754}], "run_times": ["search over shapes, conformers and spins, with the learned potential OrbMol-v2, 3 runs (11 to 67 atoms): 14 to 2,135 s each on 4 vCPUs (AMD EPYC).", "PBE0-D3(BJ) relaxations and vibrations, in the DFT code (67 atoms): 132 s on one H200.", "single points in four functionals, with PBE0's charges and bond orders, in the DFT code (67 atoms): 55 s on one H200.", "PBE0-D3(BJ) relaxations and vibrations, in the DFT code (56 atoms): 2,552 s on 32 vCPUs (AMD EPYC).", "single points in four functionals, with PBE0's charges and bond orders, in the DFT code (56 atoms): 634 s on 32 vCPUs (AMD EPYC).", "PBE0-D3(BJ) relaxations and vibrations, in the DFT code (11 atoms): 35 s on 4 vCPUs (AMD EPYC).", "single points in four functionals, with PBE0's charges and bond orders, in the DFT code (11 atoms): 49 s on 4 vCPUs (AMD EPYC).", "PBE0 single points without and with spin–orbit coupling, in the DFT code (67 atoms): 59 s on 32 vCPUs (AMD EPYC).", "PBE0 single points without and with spin–orbit coupling, in the DFT code (56 atoms): 566 s on 16 vCPUs (AMD EPYC).", "PBE0 single points without and with spin–orbit coupling, in the DFT code (11 atoms): 33 s on 4 vCPUs (AMD EPYC).", "PBE0-D3(BJ) single points of the two unrelaxed fragments, in the DFT code (56 atoms): 88 s on 16 vCPUs (AMD EPYC)."]}